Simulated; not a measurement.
{"formula": "B2CS", "space_group": "I-42d", "property": "point defect", "of": {"defect": "interstitial C"}, "method": {"name": "HSE06 supercell at one k-point, with the atoms held where r²SCAN left them after a search in PBEsol, and corrected for its size", "program": "VASP 6.6.1, with our DFT code for the band gap and the permittivities, and pydefect 0.10.1 for the correction"}, "notes": ["Charges from +4 to 0 were calculated, in a supercell of 96 atoms whose images lie 9.7 Å apart. There, at one mean-value k-point, away from Γ, VASP relaxed 28 defect structures with PBEsol, and then, with r²SCAN, the best at each charge that the defect held. A relaxation stops, often at its first step in the second functional, once it is predicted to gain under 4 meV more in the first or 8 meV in the second, and that gain is counted. One that runs out of steps may have up to 50 meV left. The size correction (after Kumagai and Oba) uses a static permittivity of 8.2 to 9.3 by axis.", "Each charge's spin was chosen at a k-point that splits degenerate levels, and in PBEsol unless another came close there, so a higher one may be the true one. Only its likeliest places were calculated, so a lower one may have been missed. Only the nearest neighbours are listed, so longer bonds may be left out.", "The remaining notes are on the crystal's structure and ground state.", "The gap in r²SCAN is typically 20 to 30% too narrow, by our tests."], "caution": "Some of these results are doubtful; see the notes after them.", "structure": {"cell": {"a": 4.149, "c": 8.201}, "sites": [["B", "8d", 0.1853, 0.25, 0.125], ["C", "4a", 0, 0, 0], ["S", "4b", 0, 0, 0.5]], "relaxed_in": "r²SCAN", "starting_structure": "a calculated one from the Alexandria database"}, "values": {"host_band_gap_eV": 2.22, "stable_charges": [1, 0], "further_charges_may_be_stable": true, "transition_levels": [{"charges": "+1/0", "above_valence_band_eV": 0.91, "below_conduction_band_eV": 1.31}]}, "ground_state": {"method": "r²SCAN", "program": "our DFT code", "energy_above_hull_meV_per_atom": 75, "magnetic_order": "none"}, "notes_on_the_results": {"notes": ["VASP then ran HSE06 on three of the defect's structures and on the perfect cell, with the atoms held. Those are the states that were stable in r²SCAN or might become so, and the hybrid hasn't tested any other charge. The valence-band top is the perfect cell's highest level, moved by r²SCAN's step from its k-point to the true top, and the gap of 2.2 eV is HSE06's by our DFT code.", "As the Fermi level rises through the gap, the defect's charge goes from +1 to 0. (+1/0) lies 0.91 eV above the valence-band top and 1.31 eV below the conduction-band bottom. No negative state was found to be stable in the gap.", "Counting from the valence-band top, the study from r²SCAN's energies, in the same gap, has (+2/+1) at 0.01 eV; (+1/0) at 0.90 eV.", "At a charge of +1, with one unpaired electron and 67% of the atoms' spin on two C, it has 1 C at 1.34 Å and 2 B at 1.55 Å. At a charge of 0, with two unpaired electrons and 67% of the atoms' spin on two C, it has 1 C at 1.38 Å and 2 B at 1.52 Å.", "No run was made at a negative charge, since the search stops where PBEsol shows no level of the defect's own for more electrons, so such a state isn't ruled out."], "on_the_method": {"known_error": "This sort of defect wasn't checked systematically, but donors' levels deeper than 0.1 eV were 0.3 eV from measured ones on average, and anion vacancies' 0.5 eV."}}, "run_times": {"this_property": ["Our DFT code, r²SCAN single point (8 atoms, 128 k-points): 4 s on 4 vCPUs (Intel Xeon).", "Our DFT code, HSE06 single point with band energies (8 atoms, 147 k-points, bands at 1 k-point): 2.6 min on 16 vCPUs (Intel Xeon).", "Our DFT code, r²SCAN single point with band energies (8 atoms, 245 k-points, bands at 4 k-points): 5 s on 4 vCPUs (Intel Xeon).", "Our DFT code, r²SCAN DFPT Γ-point phonons, permittivity and Born charges with their ground state (8 atoms, 200 k-points, 11×11×11 k-mesh for the density and further k-points of its own for the field's response): 18 s on 16 vCPUs (AMD EPYC).", "pydefect, finite-size charge corrections, 22 runs: 2 to 3 s each on 4 vCPUs, summing to 49 s.", "Its runs, timed or not, include those on the perfect crystal, and the semilocal search for the defect's structures."]}}